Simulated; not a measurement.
{"formula": "Ca2MnIr4Ga3", "space_group": "P-4m2", "property": "Bader charges", "method": {"name": "r²SCAN, with Bader's analysis of the density", "program": "our DFT code", "known_error": "In our tests on over 100 crystals, our DFT code's and VASP's mean charges of an element differed by 0.01 e in the median, and by about 0.3 e at most, in perchlorates, where our DFT code's match a calculation with all the electrons."}, "notes": ["Sites are numbered by element in the order of the structure's list, and are given only where an element's atoms differ by 0.05 e or more.", "A Bader charge is not an oxidation state: in a salt it's usually smaller, and in an alloy it also counts how the atoms share the space.", "Our own script averages the atoms' charges, and gives any maximum of the density on a bond between two like atoms of a non-metal or metalloid to those atoms.", "Electrons between the atoms, as in an electride, count as an atom's unless the density has a maximum there.", "The values leave out spin–orbit coupling.", "The remaining notes are on the crystal's structure and ground state.", "r²SCAN can give a metal moments that are too large, or that the real one lacks, and can choose the wrong order."], "values": {"mean_charges_e": {"Ca": 1.45, "Mn": 0.73, "Ir": -1.25, "Ga": 0.46}, "charges_of_unlike_sites_e": {"Ir1": -0.97, "Ir2": -0.97, "Ir3": -1.53}, "mean_basin_volumes_Å3": {"Ca": 13.2, "Mn": 12.8, "Ir": 25.1, "Ga": 13.9}}, "structure": {"cell": {"a": 4.204, "c": 10.254}, "sites": [["Ca", "2g", 0, 0.5, 0.2591], ["Mn", "1a", 0, 0, 0], ["Ir", "1c", 0.5, 0.5, 0.5], ["Ir", "1d", 0, 0, 0.5], ["Ir", "2g", 0, 0.5, 0.8685], ["Ga", "1b", 0.5, 0.5, 0], ["Ga", "2g", 0, 0.5, 0.6283]], "relaxed_in": "r²SCAN", "starting_structure": "a calculated one from the Alexandria database"}, "ground_state": {"method": "r²SCAN", "program": "our DFT code", "energy_above_hull_meV_per_atom": 27, "magnetic_order": "antiferromagnetic"}, "run_times": {"this_property": ["Our DFT code, r²SCAN single point with Bader charges (20 atoms, 294 k-points, spin-polarised): 2.3 min on 16 vCPUs (Intel Xeon)."]}}